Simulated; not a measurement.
{"formula": "La2ZnCoO6", "space_group": "R-3", "property": "Bader charges", "method": {"name": "r²SCAN+U (U = 2.3 eV on Co), with Bader's analysis of the density", "program": "our DFT code", "known_error": "In our tests on over 100 crystals, our DFT code's and VASP's mean charges of an element differed by 0.01 e in the median, and by about 0.3 e at most, in perchlorates, where our DFT code's match a calculation with all the electrons."}, "notes": ["A Bader charge is not an oxidation state: in a salt it's usually smaller, and in an alloy it also counts how the atoms share the space.", "Our own script averages the atoms' charges, and gives any maximum of the density on a bond between two like atoms of a non-metal or metalloid to those atoms.", "The remaining notes are on the crystal's structure and ground state.", "In our tests on oxides, the gap in r²SCAN with a U missed measured ones by 0.5 eV on average, and was about as often too wide as too narrow.", "r²SCAN+U can choose the wrong magnetic order, or give one to a crystal that really has none."], "values": {"mean_charges_e": {"La": 2.16, "Zn": 1.41, "Co": 1.66, "O": -1.23}, "mean_basin_volumes_Å3": {"La": 17.2, "Zn": 7.8, "Co": 6.5, "O": 11.2}}, "structure": {"cell": {"a": 5.52, "c": 13.186}, "sites": [["La", "6c", 0, 0, 0.2506], ["Zn", "3a", 0, 0, 0], ["Co", "3b", 0, 0, 0.5], ["O", "18f", 0.0161, 0.449, 0.2478]], "relaxed_in": "r²SCAN+U (U = 2.3 eV on Co)", "starting_structure": "a calculated one from the Materials Project"}, "ground_state": {"method": "r²SCAN+U", "program": "our DFT code", "energy_above_hull_meV_per_atom": 0, "magnetic_order": "antiferromagnetic"}, "run_times": {"this_property": ["Our DFT code, r²SCAN+U single point with Bader charges (20 atoms, 200 k-points, spin-polarised): 31 s on 16 vCPUs (AMD EPYC)."]}}